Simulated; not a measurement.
{"formula": "La6MgCu2", "space_group": "Immm", "property": "Bader charges", "method": {"name": "r²SCAN, with Bader's analysis of the density", "program": "our DFT code", "known_error": "In our tests on over 100 crystals, our DFT code's and VASP's mean charges of an element differed by 0.01 e in the median, and by about 0.3 e at most, in perchlorates, where our DFT code's match a calculation with all the electrons."}, "notes": ["Sites are numbered by element in the order of the structure's list, and are given only where an element's atoms differ by 0.05 e or more.", "A Bader charge is not an oxidation state: in a salt it's usually smaller, and in an alloy it also counts how the atoms share the space.", "Our own script averages the atoms' charges, and gives any maximum of the density on a bond between two like atoms of a non-metal or metalloid to those atoms.", "Electrons between the atoms, as in an electride, count as an atom's unless the density has a maximum there."], "values": {"mean_charges_e": {"La": 0.64, "Mg": -0.8, "Cu": -1.51}, "charges_of_unlike_sites_e": {"La1": 0.38, "La2": 0.76, "La3": 0.77, "Mg1": -0.57, "Mg2": -1.03, "Cu1": -1.62, "Cu2": -1.4}, "mean_basin_volumes_Å3": {"La": 32.7, "Mg": 32.5, "Cu": 26.5}}, "structure": {"cell": {"a": 9.6, "b": 10.623, "c": 11.049}, "sites": [["La", "8l", 0, 0.193, 0.2321], ["La", "8m", 0.3149, 0, 0.3288], ["La", "8n", 0.2938, 0.177, 0], ["Mg", "2a", 0, 0, 0], ["Mg", "2c", 0.5, 0.5, 0], ["Cu", "4g", 0, 0.3201, 0], ["Cu", "4j", 0.5, 0, 0.117]], "relaxed_in": "r²SCAN", "starting_structure": "a calculated one from the Alexandria database"}, "ground_state": {"method": "r²SCAN", "program": "our DFT code", "energy_above_hull_meV_per_atom": 39, "magnetic_order": "none"}, "run_times": {"this_property": ["Our DFT code, r²SCAN single point with Bader charges (18 atoms, 192 k-points): 39 s on 16 vCPUs (Intel Xeon)."]}}